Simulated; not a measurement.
{"formula": "Mg2Al3B10", "space_group": "P6/mmm", "property": "relaxed structure and formation energy", "method": {"name": "r²SCAN", "program": "dft", "known_error": "On alloys and other crystals with few anions or none in our tests, it missed measured formation enthalpies by 0.05 eV per atom and volumes by 1.5% on average. Its competing phases and elements may have used one too. Put on one zero, their energies agreed within 0.13 meV per atom in nine of ten, but about one magnetic run in fifty ended in another state."}, "notes": ["A learned potential took the relaxation's first steps, and DFT finished it. No distortion of lower symmetry was looked for, except any that an order of spins or orbitals brings, so the crystal may be unstable against one.", "The hull is built from a list of measured and predicted phases of these elements, in the same method. Most of those were relaxed by a learned potential and then loosely by DFT, which in a few left the potential's cell as it was.", "The states at the Fermi level are averaged over about 0.1 eV.", "A label such as Al1 counts that element's sites, in the structure's order.", "The formation energy is relative to hcp Mg, fcc Al and α-rhombohedral B.", "Our list of phases has no other structure of this formula, so none was compared."], "values": {"formation_energy_eV_per_atom": -0.159, "energy_above_hull_meV_per_atom": 0, "cohesive_energy_eV_per_atom": 5.23, "band_gap_eV": 0.0, "states_at_fermi_level_per_eV_per_atom": 0.09, "unenhanced_sommerfeld_coefficient_mJ_per_K2_per_mol_of_atoms": 0.2, "density_g_per_cm3": 2.99, "volume_Å3_per_atom": 8.79, "magnetic_order": "none", "dimensions_of_bonding": 3, "is_polar": false, "nearest_neighbours_Å": {"B–B": 1.74, "Al–B": 2.32, "Mg–B": 2.49}, "neighbours": {"Mg": "12 B (6 at 2.49 and 6 at 2.51 Å) and 6 Mg at 3.02 Å", "Al1": "12 B at 2.35 Å", "Al2": "12 B (6 at 2.32 and 6 at 2.41 Å)", "B1": "3 B at 1.74 Å and 6 Al at 2.41 Å", "B2": "3 B at 1.74 Å, 3 Al at 2.35 Å and 3 Mg at 2.49 Å", "B3": "3 B at 1.74 Å, 3 Al at 2.32 Å and 3 Mg at 2.51 Å"}, "shortest_distances_of_other_pairs_Å": {"Al–Al": 3.02, "Mg–Al": 3.33}, "lowest_mixture_of_other_formulas": [{"formula": "MgAlB4", "space_group": "P6/mmm", "share_of_atoms": 0.767, "formation_energy_eV_per_atom": -0.182, "structure_is_from": "the Materials Project"}, {"formula": "MgAl2B28", "space_group": "P1", "share_of_atoms": 0.172, "formation_energy_eV_per_atom": -0.112, "structure_is_from": "the Materials Project"}, {"formula": "Al", "share_of_atoms": 0.061}], "energy_above_that_mixture_meV_per_atom": 0}, "structure": {"cell": {"a": 3.022, "c": 16.676}, "sites": [["Mg", "2e", 0, 0, 0.2006], ["Al", "1a", 0, 0, 0], ["Al", "2e", 0, 0, 0.4001], ["B", "2d", "1/3", "2/3", 0.5], ["B", "4h", "1/3", "2/3", 0.0942], ["B", "4h", "1/3", "2/3", 0.3084]], "relaxed_in": "r²SCAN", "before_relaxation": {"source": "a calculated one, made by putting other elements into a structure from the Materials Project or the Crystallography Open Database and relaxing it with the learned potential PET-OMat", "space_group": "P6/mmm", "cell": {"a": 3.028, "c": 16.784}, "sites": [["Mg", "2e", 0, 0, 0.2007], ["Al", "1a", 0, 0, 0], ["Al", "2e", 0, 0, 0.4008], ["B", "2d", "1/3", "2/3", 0.5], ["B", "4h", "1/3", "2/3", 0.0943], ["B", "4h", "1/3", "2/3", 0.3083]]}}, "notes_on_the_results": {"notes": ["No moments survive from a start with parallel spins."]}, "run_times": {"relaxation_and_ground_state": ["The learned potential PET-MAD, first guess at the structure, which DFT may not use (15 atoms): 11 s on 4 vCPUs (AMD EPYC).", "r²SCAN single point, 4 runs (15 atoms): from 9 s (432 k-points, light settings) to 13 s (432 k-points, spin-polarised, light settings) on 4 vCPUs (AMD EPYC), summing to 46 s.", "r²SCAN relaxation, 2 runs (15 atoms, 5 steps): 8 s (432 k-points) and 8 s (768 k-points) on 16 vCPUs (AMD EPYC).", "r²SCAN single point with band energies (15 atoms, 507 k-points, bands at 162 k-points): 8 s on 16 vCPUs (AMD EPYC).", "Together these used 10 vCPU-minutes."]}}